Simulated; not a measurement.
{"formula": "MgZnO2", "space_group": "Pmc2_1", "property": "point defect", "of": {"defect": "Al on Zn's site"}, "method": {"name": "r²SCAN supercell at one k-point, searched from several starting structures in PBEsol, relaxed in VASP, given its energies by single points in our DFT code, corrected for its size, and set against HSE06's band edges, with VASP's changes of energy in a larger supercell of 160 atoms", "program": "VASP 6.6.1 for the supercells' structures, with our DFT code for their energies, our DFT code for the band edges and the permittivity, and pydefect 0.10.1 for the correction", "known_error": "Twenty donors' levels were 0.15 eV from measured ones on average, but the seven deeper than 0.1 eV were 0.4 off and the worst 1.4; formation energies were 0.5 eV off for Schottky and Frenkel pairs, nearly all in halides, and a like calculation of neutral oxygen vacancies was 0.8 eV off; those tests had no larger supercell. All those tests but the oxygen vacancies' had VASP's energies for the supercells, and not our DFT code's. The cells weren't relaxed again in our DFT code, which would usually change the energies only slightly."}, "notes": ["Charges from +1 to −1 were calculated, in a supercell of 64 atoms whose images lie 10.0 Å apart. There, at one mean-value k-point, away from Γ, VASP relaxed ten defect structures with PBEsol, and then, with r²SCAN, the best at each charge that the defect held. A relaxation stops, often at its first step in the second functional, once it is predicted to gain under 4 meV more in the first or 8 meV in the second, and that gain is counted. One that runs out of steps may have up to 50 meV left. The size correction (after Kumagai and Oba) uses a static permittivity of 6.5 to 7.7 by axis.", "The remaining notes are on the crystal's structure and ground state.", "The gap in r²SCAN is typically 20 to 30% too narrow, by our tests."], "caution": "Some of these results are doubtful; see the notes after them.", "values": {"host_band_gap_eV": 3.86, "stable_charges": [1, 0], "further_charges_may_be_stable": true, "transition_levels": [{"charges": "+1/0", "above_valence_band_eV": 3.77, "below_conduction_band_eV": 0.08, "kind": "shallow donor"}], "formation_energy_with_fermi_level_at_valence_band_top_eV": {"+1": -2.81, "0": 0.96}, "formation_energy_with_fermi_level_in_mid_gap_eV": -0.88, "growth_for_these_energies": {"favours_the_defect": "most", "chemical_potentials_from_elements_at_0_K_eV": {"Al": -3.59, "Zn": 0.0}, "in_equilibrium_with": ["the phases into which the crystal would decompose, in its place", "elemental Zn", "solid MgO from the Materials Project", "solid ZnAl₂O₄ from the Materials Project"]}}, "structure": {"cell": {"a": 3.265, "b": 5.614, "c": 5.153}, "sites": [["Mg", "2a", 0, 0.1706, 0], ["Zn", "2b", 0.5, 0.3329, 0.5002], ["O", "2a", 0, 0.1638, 0.6163], ["O", "2b", 0.5, 0.3324, 0.1146]], "relaxed_in": "r²SCAN", "starting_structure": "an ordered model of a disordered alloy, made by putting other elements into a structure from the Materials Project or the Crystallography Open Database and relaxing it with the learned potential PET-OMat"}, "ground_state": {"method": "r²SCAN", "program": "our DFT code", "energy_above_hull_meV_per_atom": 51, "magnetic_order": "none"}, "notes_on_the_results": {"notes": ["Aligned by the mean electrostatic potential, HSE06's valence-band top lies 0.91 eV below r²SCAN's, and its conduction-band bottom 0.29 eV above r²SCAN's, whose gap is 2.66 eV with the supercell's settings. Unless it is said below, a deep level stays put while those edges move, so its depth changes by that edge's shift.", "The formation energies and levels are from single points in our DFT code with r²SCAN, at the same k-point, on the structures that VASP relaxed: the perfect cell's and the defect's at a charge of +1. The elements' energies are our DFT code's too, as the chemical potentials are. The structures, the spins, the orbitals that decide which states count, the band masses and the changes in the larger supercell are VASP's. So are r²SCAN's own gap and band edges above.", "With r²SCAN, VASP also relaxed the states that are stable or nearly so in a larger supercell, of 160 atoms whose images lie 13.1 Å apart, and corrected them likewise. That changed their energies by −0.01 eV at +1. The results include those changes, while the structures and any other state's energy are the first cell's. Counting from the valence-band top, the first cell alone gave (+1/0) shallow, about 0.084 eV from the conduction-band bottom by a hydrogen-like model.", "The level (+1/0) is shallow: no deeper state of its electron was found by a search that began in PBEsol, and a hydrogen-like model with a calculated band mass of 0.3 free-electron masses binds it by roughly 0.084 eV.", "At a charge of +1, it has 4 O at 1.79 Å, where Zn had 4 O at 1.98 Å.", "These energies put the crystal 51 meV per atom above its competing phases of other formulas, so it is taken as level with them, which narrows the chemical potentials' range or fixes them.", "At a charge of −1 each of the search's usual starting structures that settled in PBEsol left the extra electrons in its conduction band, which lies too low, or just below it, in an orbital that reaches far from the defect. In the perfect supercell, the best of nine other k-points puts the lowest empty level 1.02 eV higher than the usual one does. So four distorted starting structures were relaxed again at that k-point, whose total energies can't be set against the usual one's. None gave a settled structure with those electrons localised below the usual k-point's conduction band. A DX centre isn't ruled out.", "O₂ is taken as no richer than at 1000 K and 1 bar, and all else is at 0 K. With the Fermi level less than 2.81 eV above the valence-band top its energy is below zero, so it would form until it had pushed the Fermi level back. No growth is in equilibrium with so unstable a crystal. Its own atoms' chemical potentials are on average 0.05 eV higher than those that are used, and one element's may be several times that, which would shift the formation energies, but not the levels.", "Only the nearest neighbours are listed, so longer bonds may be left out. HSE06 often makes so wide a gap too narrow, by a few tenths of an eV or, in the widest, by over 2 eV, so levels may lie further from one edge or both than is given, and one just inside the true gap may be missed. The edges' error also passes into the formation energies of charged states, and of those with a shallow or localised carrier.", "Another form of this crystal is 1 meV per atom lower, so this one may be unstable to a distortion that this supercell can't hold."]}, "run_times": {"this_property": ["Our DFT code, r²SCAN single point, 3 runs: from 12 s (8 atoms, 90 k-points) to 34 s (64 atoms, 1 k-point, charged cell) on 4 vCPUs (Intel Xeon), summing to 59 s.", "Our DFT code, HSE06 single point with band energies (8 atoms, 108 k-points, bands at 4 k-points): 38 s on 16 vCPUs (AMD EPYC).", "Our DFT code, r²SCAN single point with band energies (8 atoms, 250 k-points, bands at 4 k-points): 14 s on 4 vCPUs (Intel Xeon).", "Our DFT code, r²SCAN DFPT Γ-point phonons, permittivity and Born charges with their ground state (8 atoms, 160 k-points, further k-points of its own for the field's response): 16 s on 16 vCPUs (AMD EPYC).", "pydefect, finite-size charge corrections, 10 runs: 2 to 3 s each on 4 vCPUs (AMD EPYC), summing to 24 s.", "Its runs, timed or not, include those on the perfect crystal, and any on an element, but not those behind its hull of competing phases."]}}